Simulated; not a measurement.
{"property": "migration barrier of a dopant or an impurity", "host": "GeO2", "host_structure": "α-quartz", "guest": "Be", "defect": "interstitial Be", "charge": 2, "unpaired_electrons": 0, "choice_of_charge": "Only this charge was tried. It needn't be the stable one at a given Fermi level.", "definition": "The highest point of the lowest path that was found on which the guest can travel without end in at least one direction, counted from the defect's lowest form (a form is a relaxed local minimum), at a fixed charge and spin. As for diffusion in equilibrium, the path needn't pass through that form, though a guest that starts there has to get out of it first. The guest may take a host atom's site while that atom stays beside it (within 3.3 Å for the lowest form, unless the path has a lower one, and about 4.7 Å on the way, or 0.3 Å more in the larger cell). It leaves out the energy to form the defect, and any trapping at others.", "method": "Plane-wave PAW DFT in our DFT code, on the host's r²SCAN lattice, with the supercell fixed and all atoms free. Forms were relaxed from many starts and joined by climbing-image elastic bands, in r²SCAN at 420 eV, in 72 sites with one mean-value k-point. The search then went on from its low forms and hops in 243 sites with the Γ point. In all it took 103 relaxations and 57 bands in r²SCAN. r²SCAN's barrier is from single points on the deciding structures, at 520 eV with one mean-value k-point. HSE06's adds to each of those the change from r²SCAN to HSE06 in the 72-site cell, where both relaxed the forms and the bands. HSE06 had no search of its own. The barrier has no spin polarisation. Single points at 420 eV, with the searches' k-points, then tested the lowest form and the highest saddle against r²SCAN's triplet and, if that lay under 2.5 eV above, against a start with opposite spins. Warnings about magnetism can come from those. A charged cell has a uniform background, and no correction, which would nearly cancel in a barrier. There is no zero-point, thermal, spin–orbit or added dispersion term.", "known_errors": "Against measured barriers of interstitials, r²SCAN missed 13 in covalent semiconductors, mostly silicon, by 0.11 eV on average (at worst 0.75 too low); 5 of H, Li and He in TiO₂, SnO₂ and In₂O₃ by 0.42 eV on average (at worst 1.15 too low); and 10 loosely measured ones, most in nitrides, by 0.43 eV on average (at worst 1.15 too low). HSE06 did about as well. None was of a halogen or in HfO₂, ZrO₂ or Al₂O₃, and a measured barrier can include trapping or be along a harder direction. The search can miss a lower form or path. A second one, with other random starts and twice the effort, moved 3 of 97 barriers by over 0.1 eV. VASP, on the same structures, came within 0.02 eV of 18 r²SCAN barriers of closed-shell defects in hosts with a gap, on average, and 0.11 at worst.", "migration_barrier_eV": {"r2SCAN": 0.49, "HSE06": 0.5}, "r2SCAN_barrier_is_for_travel": "along [0 0 1]", "directions": {"about": "These are r²SCAN's as relaxed, and those by extent count from form A. Directions and planes are in the conventional cell, and stand for their equivalents, which together may span more dimensions than one path does. All but the lowest had a lighter search, and so are upper bounds.", "r2SCAN_barriers_by_extent_of_travel_eV": {"along [0 0 1]": 0.49, "in all three dimensions": 1.34}}, "path": {"about": "Structures and energies here are r²SCAN's as relaxed, before the final single points, and energies count from form A. A letter stands for all of a form's copies by symmetry, and a hop may be taken either way. Up to five of the lowest forms are listed, with those on the path. Other atoms than those named may lie well off their sites.", "forms": {"A": {"r2SCAN_energy_eV": 0.0, "is": "Be between the sites. Nearest to the guest are 4 O at 1.68 to 1.70 Å."}, "B": {"r2SCAN_energy_eV": 0.39, "is": "Be between the sites. Nearest to the guest are 4 O at 1.65 to 1.74 Å."}, "C": {"r2SCAN_energy_eV": 0.78, "is": "Be between the sites. Nearest to the guest are 4 O at 1.70 to 1.77 Å."}, "D": {"r2SCAN_energy_eV": 0.9, "is": "Be between the sites. Nearest to the guest are 4 O at 1.66 to 1.80 Å."}, "E": {"r2SCAN_energy_eV": 1.08, "is": "Be between the sites. Nearest to the guest are 3 O at 1.53 to 1.61 Å."}}, "hops": [{"hop": 1, "between": ["B", "A"], "largest_moves": "Be by 1.2 Å", "r2SCAN_energies_along_it_eV": [0.39, 0.49, 0.35, 0.05, 0.0], "is_the_highest": true}], "a_sequence_of_hops_that_repeats": [1, 1], "at_the_highest_saddle": "Nearest to the guest are 3 O at 1.59 to 1.65 Å."}, "r2SCAN_as_relaxed_by_sites_in_the_supercell_eV": {"72": 0.47, "243": 0.49, "72, for the larger cell's form and saddle": 0.47}, "structures": {"about": "The cells are the host's r²SCAN ones. The atoms are those within 4.5 Å of the guest, in Å from it, as r²SCAN relaxed them. The saddle needn't lie beside the lowest form.", "space_group": "P3_121 (152)", "conventional_cell_ang": [[4.986, 0.0, 0.0], [-2.493, 4.318, 0.0], [0.0, 0.0, 5.677]], "supercell_ang": [[-7.48, 12.955, 0.0], [-7.48, -12.955, 0.0], [0.0, 8.637, 17.032]], "lowest_form": ["Be 0.00 0.00 0.00", "O 1.02 0.78 1.09", "O 0.16 1.28 -1.08", "O 0.33 -1.56 -0.57", "O -1.52 -0.49 0.58", "Ge -1.27 -2.20 0.00", "Ge 1.28 2.22 0.00", "Ge 2.25 -0.26 1.95", "Ge -1.36 1.82 -1.94", "O -1.95 0.26 -2.39", "O 1.19 -1.56 2.40", "Ge 1.30 -2.38 -1.91", "Ge -2.71 -0.06 1.92", "O 3.28 -0.55 0.59", "O -2.12 2.58 -0.58", "O -2.11 -2.72 -1.39", "O -1.31 -3.19 1.40", "O 1.13 -1.35 -3.29", "O -1.74 0.31 3.30", "O 2.86 2.45 -0.58", "O 0.68 3.71 0.59", "O 3.13 0.28 -2.39", "O -1.33 2.85 2.40", "O 2.89 -2.68 -1.31", "O -3.77 1.17 1.32", "Ge 3.86 -2.10 0.03", "Ge -3.76 2.30 -0.02", "Ge 2.21 -0.08 -3.84", "Ge -1.18 1.87 3.85"], "highest_saddle": ["Be 0.00 0.00 0.00", "O 0.55 1.42 -0.44", "O 0.62 -1.48 -0.15", "O -1.21 -0.45 1.02", "O -1.39 0.42 -1.72", "Ge -0.89 -2.20 0.61", "Ge -0.91 2.07 -1.36", "O 1.53 1.17 1.99", "Ge 1.70 2.32 0.70", "Ge 1.71 -2.31 -1.40", "O -1.73 2.79 -0.02", "Ge -2.29 0.05 2.45", "O -1.74 -2.78 -0.75", "O 1.55 -1.24 -2.75", "O 1.63 -1.40 3.00", "Ge 2.65 -0.06 2.57", "O 3.57 -0.40 1.12", "O -0.84 -3.06 2.07", "Ge -2.35 -0.04 -3.17", "O 3.54 0.38 -1.82", "O -1.26 0.41 3.79", "O -3.32 1.31 1.88", "O 3.23 2.58 -0.02", "O 1.04 3.86 1.09", "O -0.78 2.98 -2.80", "Ge -3.35 2.45 0.55", "Ge 2.64 0.03 -3.28", "O 3.26 -2.58 -0.71", "O 1.63 1.38 -3.72", "O -0.91 3.01 2.98", "O 1.00 -3.84 -1.76", "Ge -3.38 -2.44 -1.32", "O -4.14 -1.71 0.06"]}, "warnings_in_any_run_including_those_set_aside": {"cutoff_below_recommended": "The cutoff of 420 eV is below the recommended 500 eV.", "neb_end_point": "The last end point is at least 0.108 eV higher than another geometry on the same side of the energy maximum, so the barrier from this end point is underestimated.", "lost_moment": "An atom or the cell lost its initial magnetic moment."}, "run_times": ["a first look at one charge, with several r²SCAN relaxations side by side, in our DFT code (73 atoms): 101 s on 16 vCPUs (AMD EPYC).", "a stretch of the search, which is many r²SCAN relaxations and elastic bands, in our DFT code, 2 runs (73 to 244 atoms): 1,429 to 3,838 s each on 16 vCPUs (AMD EPYC).", "r²SCAN single point, in our DFT code, 2 runs (73 atoms): 15 to 17 s each on 16 vCPUs (AMD EPYC).", "r²SCAN single point, at the higher cutoff and on the finer mesh, in our DFT code, 2 runs (244 atoms): 60 to 72 s each on 16 vCPUs (AMD EPYC).", "relaxations in r²SCAN and then in HSE06, in our DFT code (73 atoms): 61 s on 16 vCPUs (AMD EPYC).", "elastic bands in r²SCAN and then in HSE06, with their ends' relaxations, in our DFT code (73 atoms): 150 s on 16 vCPUs (AMD EPYC).", "HSE06 single point, in our DFT code (73 atoms): 45 s on 16 vCPUs (AMD EPYC).", "r²SCAN single points that test a closed shell against spin-polarised states, in our DFT code, 3 runs (73 to 244 atoms): 38 to 173 s each on 16 vCPUs (AMD EPYC)."]}